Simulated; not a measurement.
{"formula": "Ca3SnO", "space_group": "Pm-3m", "property": "point defect", "of": {"defect": "La on Ca's site"}, "method": {"name": "r²SCAN supercell at one k-point, searched from several starting structures in PBEsol, corrected for its size, and set against HSE06's band edges", "program": "VASP 6.6.1, with our DFT code for the band edges and the permittivity, and pydefect 0.10.1 for the correction", "known_error": "Twenty donors' levels were 0.15 eV from measured ones on average, but the seven deeper than 0.1 eV were 0.4 off and the worst 1.4; formation energies were 0.5 eV off for Schottky and Frenkel pairs, nearly all in halides, and a like calculation of neutral oxygen vacancies was 0.8 eV off."}, "notes": ["O₂ is taken as no richer than at 1000 K and 1 bar, and all else is at 0 K.", "The values leave out spin–orbit coupling.", "The remaining notes are on the crystal's structure and ground state.", "With spin–orbit coupling a gap in r²SCAN is usually too narrow, so it needn't be nearer the real one than the gap without."], "caution": "Some of these results are doubtful; see the notes after them.", "structure": {"cell": {"a": 4.817}, "sites": [["Ca", "3c", 0, 0.5, 0.5], ["Sn", "1a", 0, 0, 0], ["O", "1b", 0.5, 0.5, 0.5]], "relaxed_in": "r²SCAN", "starting_structure": "a measured one from the Crystallography Open Database"}, "values": {"host_band_gap_eV": 0.37, "stable_charges": [1, 0], "transition_levels": [{"charges": "+1/0", "above_valence_band_eV": 0.37, "below_conduction_band_eV": 0.0, "kind": "shallow donor"}], "formation_energy_with_fermi_level_at_valence_band_top_eV": {"+1": 0.03, "0": 0.4}, "formation_energy_with_fermi_level_in_mid_gap_eV": 0.21, "growth_for_these_energies": {"favours_the_defect": "most", "chemical_potentials_from_elements_at_0_K_eV": {"La": 0.0, "Ca": -0.19}, "in_equilibrium_with": ["solid CaO from the Materials Project", "solid La₃Sn from the Materials Project", "solid La₅Sn₃ from the Materials Project"]}}, "ground_state": {"method": "r²SCAN", "program": "our DFT code", "energy_above_hull_meV_per_atom": 0, "magnetic_order": "none"}, "notes_on_the_results": {"notes": ["Charges from +1 to −1 were calculated, in a supercell of 50 atoms whose images lie 10.8 Å apart. There, at one mean-value k-point, away from Γ, VASP relaxed seven defect structures with PBEsol, and then, with r²SCAN, the best at each charge that the defect held. A relaxation stops, often at its first step in the second functional, once it is predicted to gain under 4 meV more in the first or 8 meV in the second, and that gain is counted. One that runs out of steps may have up to 50 meV left. The size correction (after Kumagai and Oba) uses a static permittivity of 26, from our DFT code's perturbation theory with r²SCAN. That functional gives this crystal a direct gap of only 0.14 eV, so the permittivity is a rough one, from a coarse k-mesh that avoids the points of high symmetry.", "Aligned by the mean electrostatic potential, HSE06's valence-band top lies 0.14 eV below r²SCAN's, and its conduction-band bottom 0.09 eV above r²SCAN's, whose gap is 0.14 eV with the supercell's settings. Unless it is said below, a deep level stays put while those edges move, so its depth changes by that edge's shift.", "The level (+1/0) is shallow: no deeper state of its electron was found by a search that began in PBEsol, and a hydrogen-like model with a calculated band mass of 0.14 free-electron masses binds it by under 0.01 eV.", "At a charge of +1, it has 2 O at 2.43 Å and 4 Sn at 3.39 Å, where Ca had 2 O at 2.41 Å and 4 Sn at 3.41 Å.", "Where La has a partly filled d or f shell, its levels are less sure, since r²SCAN misplaces such a shell. At a charge of −1 the extra electrons spread widely from each of the search's usual starting structures that settled in PBEsol, whose conduction band lies too low. So three distorted starting structures were relaxed again at a k-point where that band lies 0.33 eV higher. None gave a settled structure with those electrons localised in the gap. A DX centre isn't ruled out.", "With so narrow a gap in r²SCAN the bands are far from parabolic, so the band mass is rough, and so is a shallow level's depth. Only the nearest neighbours are listed, so longer bonds may be left out.", "The remaining notes are on the crystal's structure and ground state.", "In r²SCAN, a gap as narrow as this crystal's is often half the real one, or less."]}, "run_times": {"this_property": ["Our DFT code, HSE06 single point (5 atoms, 128 k-points): 9 s on 16 vCPUs (AMD EPYC).", "Our DFT code, HSE06 single point with band energies, 4 runs (5 atoms, 128 k-points, bands at 2 k-points): 16 to 19 s each on 16 vCPUs (AMD EPYC), summing to 69 s.", "Our DFT code, r²SCAN single point with band energies (5 atoms, 256 k-points, bands at 4 k-points): 5 s on 4 vCPUs (AMD EPYC).", "Our DFT code, r²SCAN DFPT permittivity and Born charges with their ground state (5 atoms, 5×5×5 k-mesh): 31 s on 4 vCPUs (AMD EPYC).", "Our DFT code, r²SCAN DFPT Γ-point phonons with their ground state (5 atoms, 5×5×5 k-mesh): 1.7 min on 4 vCPUs (AMD EPYC).", "pydefect, finite-size charge corrections, 6 runs: 2 s each on 4 vCPUs, summing to 12 s.", "Its runs, timed or not, include those on the perfect crystal, and any on an element, but not those behind its hull of competing phases."]}}